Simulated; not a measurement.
{"formula": "LiBaGaAs2", "space_group": "C2/m", "property": "band gap", "method": {"name": "HSE06, without phonons or spin–orbit coupling, but for the values that name the coupling", "program": "dft", "known_error": "In our tests on 27 semiconductors to which it gave under 1 eV, HSE06 missed the measured gap by 0.2 eV on average."}, "notes": ["In our tests on 16 gaps under 4 eV, HSE06 with the coupling was 0.2 eV narrower than measured on average, and it can be 1 eV narrower in an ionic crystal."], "values": {"band_gap_eV": 0.83, "gap_type": "direct", "valence_top_at": "Γ", "conduction_bottom_at": "Γ", "least_direct_gap_eV": 0.83, "band_gap_with_spin_orbit_eV": 0.77}, "structure": {"cell": {"a": 13.263, "b": 4.212, "c": 10.232, "beta": 122.23}, "sites": [["Li", "4i", 0.1437, 0, 0.4295], ["Ba", "4i", 0.3175, 0, 0.8499], ["Ga", "4i", 0.4663, 0, 0.3188], ["As", "4i", 0.0541, 0, 0.8406], ["As", "4i", 0.3378, 0, 0.4258]], "relaxed_in": "r²SCAN", "starting_structure": "a calculated one from the Alexandria database"}, "ground_state": {"method": "r²SCAN", "program": "dft", "energy_above_hull_meV_per_atom": 0, "band_gap_eV": 0.61, "magnetic_order": "none"}, "notes_on_the_results": {"notes": ["The gap with spin–orbit coupling is HSE06's, less the 0.06 eV that the coupling takes from the gap in r²SCAN on this structure."]}, "run_times": {"this_property": ["HSE06 single point with band energies (10 atoms, 81 k-points, bands at 5 k-points): 24 s on 16 vCPUs (Intel Xeon).", "r²SCAN+SOC single point with band energies (10 atoms, 81 k-points, with a search for the band edges over many further k-points): 29 s on 16 vCPUs (Intel Xeon).", "Together these used 14 vCPU-minutes.", "Of these, the runs added for a study of the band edges with spin–orbit coupling (methods run: r²SCAN+SOC) used 7.7 vCPU-minutes.", "A calculation may also rest on runs that weren't added for it."]}}